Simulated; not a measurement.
{"formula": "Pd12GaSb3", "space_group": "P4/mmm", "property": "optical response and colour of a metal", "method": {"name": "r²SCAN", "program": "dft", "known_error": "In our tests on 21 metals, its reflectance near 633 nm missed the measured one by 4 percentage points in the median, but by 19 to 28 in copper, TiN and AuAl₂, and in an earlier test by 38 in VN."}, "notes": ["The spectrum is that of independent particles, without local fields or spin–orbit coupling. The free electrons' damping isn't calculated, but taken as 0.1 eV. The transitions between bands are smeared by 0.1 eV, and their lifetimes, which would smooth peaks and dips, are left out.", "A reflectance is a flat surface's at normal incidence, and the colour is that of its mirror reflection in daylight. They and ε are means over polarisations. The film is free-standing and has that mean ε, and the sunlight is AM1.5G. The sphere is far smaller than the wavelength, and a value for a range is a mean over photon energy.", "The lowest plasmon is taken as the first energy at which ε₁ rises through zero with an ε₂ under 2, or under 5 if that zero is sharp. The strongest peak of energy loss can lie far higher. Over 8 eV ε₁ often grazes zero, so the plasmon can be many eV wide, and another zero could have counted. Its energy hasn't been tested against measurement."], "values": {"unscreened_plasma_energy_of_free_electrons_eV": 3.26, "least_unscreened_plasma_energy_over_polarisations_eV": 2.72, "polarisation_of_plasmon_and_onset": "across c", "lowest_plasmon_eV": 13.78, "interband_onset_eV": null, "reflectance_percent": {"450 nm": 63, "550 nm": 66, "633 nm": 64, "650 nm": 64}, "permittivity_at_633_nm": {"ε1": -4.2, "ε2": 35}, "interband_ε2": {"0.5 eV": 36, "0.75 eV": 25, "1 eV": 32, "1.25 eV": 40, "1.5 eV": 43, "2 eV": 34, "3 eV": 12, "5 eV": 6.8}, "plasmonic_quality_−ε1/ε2_at_633_nm": 0.12, "colour_CIELAB": {"L*": 85, "a*": -1, "b*": 2, "C*": 2}, "sunlight_absorbed_by_an_opaque_piece_percent": 38, "daylight_through_a_10_nm_film_percent": 15, "width_of_hyperbolic_range_eV": 0.0, "absorption_of_a_small_sphere_in_water_um2_per_um3": {"400 to 700 nm": 13, "700 to 1350 nm": 3.1}, "mean_interband_ε2_from_800_to_2500_nm": 34}, "structure": {"cell": {"a": 4, "c": 15.848}, "sites": [["Pd", "1a", 0, 0, 0], ["Pd", "1b", 0, 0, 0.5], ["Pd", "2g", 0, 0, 0.2481], ["Pd", "4i", 0, 0.5, 0.119], ["Pd", "4i", 0, 0.5, 0.3733], ["Ga", "1c", 0.5, 0.5, 0], ["Sb", "1d", 0.5, 0.5, 0.5], ["Sb", "2h", 0.5, 0.5, 0.2414]], "relaxed_in": "r²SCAN", "starting_structure": "a calculated one from the Alexandria database"}, "ground_state": {"method": "r²SCAN", "program": "dft", "energy_above_hull_meV_per_atom": 48, "magnetic_order": "none"}, "notes_on_the_results": {"notes": ["The free electrons' plasma energy is 3.26 eV (3.5 across c and 2.7 along c). The plasmon is given for light polarised across c, where the crystal conducts best. That polarisation's ε₁ first rises through zero at 0.68 eV, but with an ε₂ of 29 that is too damped to count as a plasmon. The lowest zero that is sharp, or has little loss, is the plasmon at 13.78 eV.", "Up to 8 eV, the mean ε₂ of the transitions between bands has a local peak of 43 at 1.5 eV. For light polarised across c, the ε₂ of the transitions between bands is already over 1 at 0.3 eV, the lowest energy that is looked at, so no onset is given. A clear window, in which it stays under 1 just above the plasmon, is looked for only where the plasmon lies under 5 eV.", "The absorption of a small sphere of it in water has no strong, clear peak between 0.5 and 5 eV, but rises to 68 μm² per μm³ by 5 eV. The sphere's plasmon needs ε₁ near −3.5 and a small ε₂.", "From 4.42 eV to 4.72 eV, ε₁ is negative for one polarisation and positive for another, and that is the widest of several such stretches. But to count as hyperbolic it has to be larger in size than ε₂ in both, and no such range is 0.05 eV wide. Within that stretch it comes nearest at 4.64 eV, where ε is −0.22 + 7.3i across c and 0.23 + 7.3i along c."]}, "run_times": {"this_property": ["r²SCAN single point with independent-particle optics (16 atoms, 256 k-points, 128-point k-mesh for the optics, 279 bands, k·p interpolation between the k-points): 9.2 min on 4 vCPUs (Intel Xeon)."]}}